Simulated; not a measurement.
{"formula": "CaZn5Al7", "space_group": "Imm2", "property": "relaxed structure and formation energy", "method": {"name": "r²SCAN", "program": "dft", "known_error": "On alloys and other crystals with few anions or none in our tests, it missed measured formation enthalpies by 0.05 eV per atom and volumes by 1.5% on average. Its competing phases and elements may have used any of our builds. Put on one zero, their energies agreed within 0.13 meV per atom in nine of ten, but about one magnetic run in fifty ended in another state."}, "notes": ["A learned potential took the relaxation's first steps, and DFT finished it. No distortion of lower symmetry was looked for, except any that an order of spins or orbitals brings, so the crystal may be unstable against one.", "The hull is built from a list of measured and predicted phases of these elements, in the same method. Most of those were relaxed by a learned potential and then loosely by DFT, which in a few left the potential's cell as it was.", "The states at the Fermi level are averaged over about 0.1 eV.", "A label such as Zn1 counts that element's sites, in the structure's order.", "The formation energy is relative to fcc Ca, hcp Zn and fcc Al.", "Our list of phases has no other structure of this formula, so none was compared."], "structure": {"cell": {"a": 5.151, "b": 9.058, "c": 9.24}, "sites": [["Ca", "2a", 0, 0, 0], ["Zn", "2b", 0, 0.5, 0.2804], ["Zn", "8e", 0.2491, 0.2523, 0.2491], ["Al", "2a", 0, 0, 0.3549], ["Al", "2a", 0, 0, 0.6426], ["Al", "2b", 0, 0.5, 0.7192], ["Al", "4d", 0, 0.2813, 0.4993], ["Al", "4d", 0, 0.3541, 0.9984]], "relaxed_in": "r²SCAN", "before_relaxation": {"source": "a calculated one from the Alexandria database", "space_group": "Imm2", "cell": {"a": 5.136, "b": 9.336, "c": 9.326}, "sites": [["Ca", "2a", 0, 0, 0], ["Zn", "2b", 0, 0.5, 0.2844], ["Zn", "8e", 0.2497, 0.2527, 0.2496], ["Al", "2a", 0, 0, 0.3543], ["Al", "2a", 0, 0, 0.6444], ["Al", "2b", 0, 0.5, 0.7162], ["Al", "4d", 0, 0.2823, 0.4997], ["Al", "4d", 0, 0.3546, 0.9992]]}}, "values": {"formation_energy_eV_per_atom": -0.082, "energy_above_hull_meV_per_atom": 69, "cohesive_energy_eV_per_atom": 2.74, "band_gap_eV": 0.0, "states_at_fermi_level_per_eV_per_atom": 0.37, "unenhanced_sommerfeld_coefficient_mJ_per_K2_per_mol_of_atoms": 0.87, "density_g_per_cm3": 4.28, "volume_Å3_per_atom": 16.58, "magnetic_order": "none", "dimensions_of_bonding": 3, "is_polar": true, "nearest_neighbours_Å": {"Zn–Zn": 2.57, "Al–Al": 2.64, "Zn–Al": 2.64, "Ca–Al": 3.21}, "neighbours": {"Ca": "10 Al at 3.21 to 3.30 Å and 10 Zn (2 at 3.28, 4 at 3.48 and 4 at 3.49 Å)", "Zn1": "4 Zn at 2.60 Å, 6 Al (2 at 2.83, 2 at 2.87 and 2 at 2.92 Å) and 2 Ca at 3.28 Å [distorted icosahedron]", "Zn2": "3 Zn (1 at 2.57, 1 at 2.59 and 1 at 2.60 Å), 7 Al at 2.64 to 2.81 Å and 2 Ca at 3.48 and 3.49 Å [icosahedron]", "Al1": "9 Al at 2.66 to 3.18 Å, 4 Zn at 2.80 Å and 1 Ca at 3.28 Å", "Al2": "7 Al (1 at 2.66, 2 at 2.87 and 4 at 3.19 Å), 6 Zn (4 at 2.77 and 2 at 2.87 Å) and 1 Ca at 3.30 Å", "Al3": "4 Zn at 2.64 Å, 6 Al (2 at 2.84, 2 at 2.86 and 2 at 2.90 Å) and 2 Ca at 3.28 Å [distorted icosahedron]", "Al4": "5 Zn (4 at 2.66 and 1 at 2.83 Å), 5 Al at 2.84 to 2.88 Å and 2 Ca at 3.25 Å [distorted icosahedron]", "Al5": "8 Al at 2.64 to 3.19 Å, 5 Zn (2 at 2.80, 2 at 2.81 and 1 at 2.92 Å) and 1 Ca at 3.21 Å"}, "lowest_mixture_of_other_formulas": [{"formula": "Al", "share_of_atoms": 0.427}, {"formula": "Ca4Zn51", "space_group": "R-3", "share_of_atoms": 0.295, "formation_energy_eV_per_atom": -0.196, "structure_is_from": "the Materials Project"}, {"formula": "CaZn2Al2", "space_group": "I4/mmm", "share_of_atoms": 0.277, "formation_energy_eV_per_atom": -0.338, "structure_is_from": "the Materials Project"}], "energy_above_that_mixture_meV_per_atom": 69}, "notes_on_the_results": {"notes": ["No lower state came from starting with parallel spins."]}, "run_times": {"relaxation_and_ground_state": ["The learned potential PET-MAD, first guess at the structure, which DFT may not use (13 atoms): 10 s on 4 vCPUs (AMD EPYC).", "r²SCAN single point, 4 runs (13 atoms): from 15 s (45 k-points, spin-polarised) to 25 s (160 k-points, spin-polarised, light settings) on 4 vCPUs (AMD EPYC), summing to 79 s.", "r²SCAN single point (13 atoms, 500 k-points): 12 s on 16 vCPUs (AMD EPYC).", "r²SCAN relaxation (13 atoms, 160 k-points, 7 steps): 10 s on 16 vCPUs (AMD EPYC).", "r²SCAN single point with band energies (13 atoms, 256 k-points, bands at 228 k-points): 14 s on 16 vCPUs (AMD EPYC).", "Together these used 16 vCPU-minutes."]}}